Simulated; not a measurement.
{"formula": "Y4Zr3O12", "space_group": "P-1", "property": "point defect", "of": {"defect": "interstitial H"}, "method": {"name": "r²SCAN supercell at one k-point, searched from several starting structures in PBEsol, corrected for its size, and set against HSE06's band edges", "program": "VASP 6.6.1, with our DFT code for the band edges and the permittivity, and pydefect 0.10.1 for the correction", "known_error": "Hydrogen's levels were 0.07 eV from measured ones on average in eight semiconductors, though in wide gaps it came out deep where a shallow state is also seen; formation energies were 0.5 eV off for Schottky and Frenkel pairs, nearly all in halides, and a like calculation of neutral oxygen vacancies was 0.8 eV off."}, "notes": ["Charges from +1 to −3 were calculated, in a supercell of 76 atoms whose images lie 9.7 Å apart. There, at one mean-value k-point, away from Γ, VASP relaxed 17 defect structures with PBEsol, and then, with r²SCAN, the best at each charge that the defect held. A relaxation stops, often at its first step in the second functional, once it is predicted to gain under 4 meV more in the first or 8 meV in the second, and that gain is counted. One that runs out of steps may have up to 50 meV left. The size correction (after Kumagai and Oba) uses a static permittivity of 17 to 22 by axis.", "A charge more negative than −1 would be unusual for this defect, and isn't counted. Its last electrons may be trapped on the host's atoms beside it. Whether a charge more negative than −1 is stable isn't known, since that turns on an energy that this method can't give.", "Only its likeliest places were calculated, so a lower one may have been missed. Only the nearest neighbours are listed, so longer bonds may be left out. HSE06 often makes so wide a gap too narrow, by a few tenths of an eV or, in the widest, by over 2 eV, so levels may lie further from one edge or both than is given, and one just inside the true gap may be missed. The edges' error also passes into the formation energies of charged states, and of those with a shallow or localised carrier.", "The remaining notes are on the crystal's structure and ground state.", "The gap in r²SCAN is typically 20 to 30% too narrow, by our tests."], "caution": "Some of these results are doubtful; see the notes after them.", "structure": {"cell": {"a": 6.318, "b": 6.37, "c": 6.552, "alpha": 99.88, "beta": 98.48, "gamma": 99.61}, "sites": [["Y", "2i", 0.3027, 0.1345, 0.6097], ["Y", "2i", 0.3871, 0.6996, 0.8659], ["Zr", "1a", 0, 0, 0], ["Zr", "2i", 0.1518, 0.6025, 0.3301], ["O", "2i", 0.0224, 0.6788, 0.8823], ["O", "2i", 0.0787, 0.9126, 0.3046], ["O", "2i", 0.1716, 0.4303, 0.5746], ["O", "2i", 0.3138, 0.0662, 0.9406], ["O", "2i", 0.4114, 0.8115, 0.5657], ["O", "2i", 0.4137, 0.5837, 0.1795]], "relaxed_in": "r²SCAN", "starting_structure": "a calculated one from the Materials Project"}, "values": {"host_band_gap_eV": 5.83, "stable_charges": [1, -1], "further_charges_may_be_stable": true, "transition_levels": [{"charges": "+1/-1", "above_valence_band_eV": 3.52, "below_conduction_band_eV": 2.31}], "formation_energy_with_fermi_level_at_valence_band_top_eV": {"+1": -1.92, "-1": 5.12}, "formation_energy_with_fermi_level_in_mid_gap_eV": 0.99, "growth_for_these_energies": {"favours_the_defect": "most", "chemical_potentials_from_elements_at_0_K_eV": {"H": -0.71}, "in_equilibrium_with": ["H₂ gas at 1000 K and 1 bar"]}}, "ground_state": {"method": "r²SCAN", "program": "our DFT code", "energy_above_hull_meV_per_atom": 0, "magnetic_order": "none"}, "notes_on_the_results": {"notes": ["Aligned by the mean electrostatic potential, HSE06's valence-band top lies 0.75 eV below r²SCAN's, and its conduction-band bottom 0.37 eV above r²SCAN's, whose gap is 4.70 eV with the supercell's settings. Unless it is said below, a deep level stays put while those edges move, so its depth changes by that edge's shift.", "The level (+1/−1) takes more than one electron at once (negative U), and there the charge 0 lies 1.51 eV higher.", "At a charge of +1, it has 1 O at 1.01 Å. At a charge of −1, it has 2 Zr at 2.12 to 2.21 Å, 6 O at 2.36 to 2.55 Å and 2 Y at 2.40 to 2.48 Å. At a charge of −2, with one unpaired electron and 48% of the atoms' spin on two Zr, it has 2 Zr at 2.03 to 2.11 Å, 2 Y at 2.41 to 2.53 Å and 2 O at 2.43 to 2.46 Å. At a charge of −3, it has 2 Zr at 1.99 to 2.10 Å and 2 Y at 2.37 to 2.50 Å.", "The following capture's numbers are only for information, and aren't settled, since the energy of one of its two charges isn't. At a charge of −2 the defect can capture a hole from the valence-band top, which frees 5.40 eV. The atoms then move, by 2.2 amu^½ Å in mass-weighted distance, and give 1.02 eV to phonons, so the emission peaks at 4.38 eV. Of that relaxation, 0.30 eV is the correction for the cell's size, mostly for the ions' polarisation beyond it. The motion and its forces are only those within the cell. By the forces that set off that motion, the phonons' mean energy is 64 meV, and so the Huang–Rhys factor is 16. That makes the band 0.60 eV wide at half its height in the cold, and 0.65 eV at 300 K. The two states' parabolas cross 4.7 eV up, which is the classical barrier to capture without light. Any error in HSE06's gap passes into these energies.", "These numbers aren't settled, and are only for information. With the Fermi level at the valence-band top, the formation energy came out at 10.52 eV at a charge of −2 and 15.91 eV at −3. Counted from the valence-band top, the runs put the level (−1/−2) at 5.40 eV and the level (−2/−3) at 5.40 eV.", "With the Fermi level at the valence-band top, the formation energy is 3.10 eV at a charge of 0. By these runs that charge is never stable.", "H₂ is taken as no richer than at 1000 K and 1 bar, and all else is at 0 K. Steam and hydrogen's other gaseous compounds are counted only as solids at 0 K, so in a crystal that hydrogen reduces easily the true formation energy is higher. With the Fermi level less than 1.92 eV above the valence-band top, or less than 0.71 eV below the conduction-band bottom, its energy is below zero, so it would form until it had pushed the Fermi level back."]}, "run_times": {"this_property": ["Our DFT code, r²SCAN single point (19 atoms, 48 k-points): 14 s on 4 vCPUs (Intel Xeon).", "Our DFT code, HSE06 single point with band energies (19 atoms, 3×3×3 k-mesh, bands at 8 k-points): 1.9 min on 16 vCPUs (Intel Xeon).", "Our DFT code, r²SCAN single point with band energies (19 atoms, 100 k-points, bands at 4 k-points): 33 s on 4 vCPUs (Intel Xeon Platinum 8488C).", "Our DFT code, r²SCAN DFPT Γ-point phonons, permittivity and Born charges with their ground state (19 atoms, 48 k-points, further k-points of its own for the field's response): 32 s on 16 vCPUs (AMD EPYC).", "pydefect, finite-size charge corrections, 21 runs: 2 to 4 s each on 4 vCPUs (AMD EPYC), summing to 48 s.", "Its runs, timed or not, include those on the perfect crystal, and any on an element, but not those behind its hull of competing phases."]}}